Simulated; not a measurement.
{"formula": "LiMg2In3", "space_group": "Cmmm", "property": "relaxed structure and formation energy", "method": {"name": "r²SCAN", "program": "dft", "known_error": "On alloys and other crystals with few anions or none in our tests, it missed measured formation enthalpies by 0.05 eV per atom and volumes by 1.5% on average. Its competing phases and elements may have used any of our builds. Put on one zero, their energies agreed within 0.13 meV per atom in nine of ten, but about one magnetic run in fifty ended in another state."}, "notes": ["A learned potential took the relaxation's first steps, and DFT finished it. No distortion of lower symmetry was looked for, except any that an order of spins or orbitals brings, so the crystal may be unstable against one.", "The hull is built from a list of measured and predicted phases of these elements, in the same method. Most of those were relaxed by a learned potential and then loosely by DFT, which in a few left the potential's cell as it was.", "The states at the Fermi level are averaged over about 0.1 eV.", "A label such as Mg1 counts that element's sites, in the structure's order.", "The formation energy is relative to bcc Li, hcp Mg and tetragonal In.", "Our list of phases has no other structure of this formula, so none was compared."], "values": {"formation_energy_eV_per_atom": -0.209, "energy_above_hull_meV_per_atom": 10, "cohesive_energy_eV_per_atom": 2.24, "band_gap_eV": 0.0, "states_at_fermi_level_per_eV_per_atom": 0.32, "unenhanced_sommerfeld_coefficient_mJ_per_K2_per_mol_of_atoms": 0.76, "density_g_per_cm3": 5.06, "volume_Å3_per_atom": 21.86, "magnetic_order": "none", "dimensions_of_bonding": 3, "is_polar": false, "nearest_neighbours_Å": {"Li–In": 3.08, "Mg–In": 3.11}, "neighbours": {"Li": "8 In (2 at 3.08, 4 at 3.09 and 2 at 3.11 Å), 2 Li at 3.17 Å and 2 Mg at 3.17 Å [cuboctahedron]", "Mg1": "8 In at 3.11 Å and 4 Li at 3.17 Å [cuboctahedron]", "Mg2": "8 In (4 at 3.14 and 4 at 3.17 Å) and 4 Mg at 3.17 Å [cuboctahedron]", "Mg3": "8 In (4 at 3.14 and 4 at 3.15 Å) and 4 Mg at 3.17 Å [cuboctahedron]", "In1": "6 Mg (2 at 3.11 and 4 at 3.14 Å), 2 Li at 3.11 Å and 4 In at 3.18 Å [cuboctahedron]", "In2": "3 Li (1 at 3.08 and 2 at 3.09 Å), 5 Mg at 3.11 to 3.17 Å and 4 In (2 at 3.15 and 2 at 3.18 Å) [cuboctahedron]"}, "lowest_mixture_of_other_formulas": [{"formula": "MgIn", "space_group": "P4/mmm", "share_of_atoms": 0.533, "formation_energy_eV_per_atom": -0.136, "structure_is_from": "the Materials Project"}, {"formula": "Li5In6", "space_group": "P-1", "share_of_atoms": 0.367, "formation_energy_eV_per_atom": -0.364, "structure_is_from": "our own calculations"}, {"formula": "Mg2In", "space_group": "P-62m", "share_of_atoms": 0.1, "formation_energy_eV_per_atom": -0.13, "structure_is_from": "the Materials Project"}], "energy_above_that_mixture_meV_per_atom": 10}, "structure": {"cell": {"a": 4.482, "b": 13.448, "c": 8.706}, "sites": [["Li", "4i", 0, 0.3331, 0], ["Mg", "2a", 0, 0, 0], ["Mg", "2d", 0, 0, 0.5], ["Mg", "4j", 0, 0.3335, 0.5], ["In", "4l", 0, 0.5, 0.2478], ["In", "8n", 0, 0.1679, 0.245]], "relaxed_in": "r²SCAN", "before_relaxation": {"source": "a calculated one from the Alexandria database", "space_group": "Cmmm", "cell": {"a": 4.576, "b": 13.79, "c": 8.53}, "sites": [["Li", "4i", 0, 0.3345, 0], ["Mg", "2a", 0, 0, 0], ["Mg", "2d", 0, 0, 0.5], ["Mg", "4j", 0, 0.3331, 0.5], ["In", "4l", 0, 0.5, 0.248], ["In", "8n", 0, 0.1687, 0.2414]]}}, "notes_on_the_results": {"notes": ["The relaxed crystal is itself among the listed phases, one from Alexandria.", "No moments survive from a start with parallel spins."]}, "run_times": {"relaxation_and_ground_state": ["The learned potential PET-MAD, first guess at the structure, which DFT may not use (12 atoms): 11 s on 4 vCPUs (AMD EPYC).", "r²SCAN single point, 4 runs (12 atoms): from 6 s (120 k-points, light settings) to 12 s (324 k-points) on 4 vCPUs (AMD EPYC), summing to 37 s.", "r²SCAN relaxation, 2 runs (12 atoms): 6 s (324 k-points, 4 steps) and 12 s (144 k-points, 6 steps) on 16 vCPUs.", "r²SCAN single point with band energies (12 atoms, 162 k-points, bands at 166 k-points): 16 s on 16 vCPUs (Intel Xeon).", "Together these used 12 vCPU-minutes."]}}